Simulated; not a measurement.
{"formula": "Na3Li3MnBr8", "space_group": "R-3m", "property": "refractive index and optical absorption", "method": {"name": "r²SCAN+U+rVV10 by independent particles, moved to HSE06's gap, without excitons, local fields, phonons or spin–orbit coupling", "program": "dft", "known_error": "We have no test on magnets, and in our tests on 54 other crystals with direct gaps over 1.2 eV, it missed the refractive index measured below the gap by 3% on average."}, "notes": ["In a magnet one shift for all transitions is crude, and those within an ion's own shell, which colour many such crystals, are missing.", "The onsets share the error of HSE06's gap. We have no test on such salts of divalent manganese, and in our tests on ten ionic halides without moments, to which it gave 4 to 6 eV, HSE06 was 1.1 to 2.6 eV narrower than the measured band gap.", "The remaining notes are on the crystal's structure and ground state.", "In our tests on five chlorides and bromides, the gap in r²SCAN with a U was up to 1.5 eV too narrow.", "r²SCAN+U+rVV10 can choose the wrong magnetic order, or give one to a crystal that really has none."], "caution": "Some of these results are doubtful; see the notes after them.", "values": {"refractive_index_at_long_wavelengths": 1.78, "electronic_permittivity": 3.16, "refractive_index_at_589_nm": 1.81, "birefringence_at_long_wavelengths": 0.005, "birefringence_at_589_nm": 0.006, "abbe_number": 36, "onset_of_direct_absorption_at_1_per_μm_eV": 5.58, "onset_above_band_gap_eV": 0.61, "onset_of_direct_absorption_at_10_per_μm_eV": 5.88, "direct_absorption_at_589_nm_per_μm": 0, "efficiency_of_an_ideal_solar_cell_0.5_μm_thick_by_direct_absorption_percent": 0.0}, "structure": {"cell": {"a": 7.9, "c": 20.032}, "sites": [["Na", "9d", 0.5, 0, 0.5], ["Li", "9e", 0.5, 0, 0], ["Mn", "3a", 0, 0, 0], ["Br", "6c", 0, 0, 0.2565], ["Br", "18h", 0.1645, 0.8355, 0.0756]], "relaxed_in": "r²SCAN+U+rVV10 (U = 1.7 eV on Mn)", "starting_structure": "a calculated one from the Alexandria database"}, "ground_state": {"method": "r²SCAN+U+rVV10", "program": "dft", "energy_above_hull_meV_per_atom": 7, "magnetic_order": "antiferromagnetic"}, "notes_on_the_results": {"notes": ["Every transition is moved up by 0.67 eV, which makes the least direct gap 4.98 eV, as in HSE06. That is also its band gap.", "The transition across r²SCAN+U+rVV10's least direct gap is forbidden or nearly so: its Kane energy 2|p|²/m is under 0.01 eV. The first transition at that point whose mean Kane energy is 1 eV or more lies 1.39 eV higher.", "Direct absorption that is under 1 per μm, but can still matter in a thick piece, begins at the least direct gap of 4.98 eV.", "Some polarisation reaches 1 per μm at 5.53 eV, and at 5.67 eV all of them do, a spread of 0.14 eV. By axis, it is first reached at 5.56 eV across c and 5.67 eV along c.", "Up to 12 eV, the mean ε₂, smoothed by 0.1 eV, has peaks of 5.6 at 9.0 eV and 6.2 at 10.5 eV.", "The order of its spins splits polarisations that the given structure makes alike, so the spread of the onsets is unsure, and the birefringence may owe something to that order.", "The remaining notes are on the crystal's structure and ground state.", "The spins lie 7.9 Å or more apart and hardly couple, so they would be paramagnetic at all but the lowest temperatures."]}, "run_times": {"this_property": ["HSE06 single point with band energies (30 atoms, 8 k-points, bands at 6 k-points, spin-polarised): 81 s on 32 vCPUs (Intel Xeon).", "r²SCAN+U+rVV10 single point with independent-particle optics (30 atoms, 64 k-points, 249 bands, k·p interpolation between the k-points, spin-polarised): 4.2 min on 16 vCPUs (Intel Xeon).", "r²SCAN+U+rVV10 single point with independent-particle optics (30 atoms, 64 k-points, 1 k-point for the optics, 77 empty bands, spin-polarised): 74 s on 16 vCPUs (Intel Xeon).", "Together these used 2.2 vCPU-hours."]}}